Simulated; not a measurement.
{"formula": "Cr4Al13Si4", "space_group": "F-43m", "property": "surface energy and work function", "of": {"face": "(1 1 1)", "terminations": ["Cr, with 3 Al at 0.20 Å beneath it as cut", "Al, with 3 Si at 0.80 Å beneath it as cut"]}, "method": {"name": "r²SCAN on a slab", "program": "dft"}, "notes": ["Those differ slightly, which adds to the error of any difference between the runs, and can by itself fail a check.", "The slab's two sides differ, so its energy and stress are their means, and any pair of numbers is in the order of the terminations.", "The slab is bare and stoichiometric. A learned potential (PET-OMat) chose its cut and starting positions, from which r²SCAN relaxed it, with its middle held.", "The remaining notes are on the crystal's structure and ground state.", "r²SCAN puts the magnetic metals Cr, Fe and Co too low in energy beside many of their compounds, so one that has been made can seem unstable, most of all where that element is among its competing phases.", "r²SCAN can give a metal moments that are too large, or that the real one lacks, and can choose the wrong order."], "caution": "Some of these results are doubtful; see the notes after them.", "values": {"mean_surface_energy_J_per_m2": null, "work_function_eV": null}, "structure": {"cell": {"a": 10.839}, "sites": [["Cr", "16e", 0.342, 0.342, 0.342], ["Al", "4a", 0, 0, 0], ["Al", "24f", 0.3095, 0, 0], ["Al", "24g", 0.5584, 0.25, 0.25], ["Si", "16e", 0.1275, 0.1275, 0.1275]], "relaxed_in": "r²SCAN", "starting_structure": "a calculated one from the Materials Project", "slab": {"atoms": 42, "thickness_A": 12.5, "surface_cell": {"a": 7.66, "b": 7.66, "gamma": 120.0}}}, "ground_state": {"method": "r²SCAN", "program": "dft", "energy_above_hull_meV_per_atom": 29, "magnetic_order": "ferromagnetic"}, "notes_on_the_results": {"notes": ["The slab, or the cell that it's set against, may not have kept the crystal's state of spins and orbitals. So its figures are unreliable, and none is given as a value.", "The cut breaks 19.7 Al–Si (2.39 to 2.78 Å), 11.8 Al–Al (2.86 Å), 5.9 Cr–Al (2.74 Å), 5.9 Cr–Cr (2.82 Å) and 5.9 Cr–Si (2.37 Å) bonds per nm², for the two new faces together."], "on_the_method": {"known_error": "None applies, since it gives no value."}}, "run_times": {"this_property": ["The learned potential PET-OMat, first guess at the structure, which DFT may not use (21 atoms): 7 s on 4 vCPUs (Intel Xeon).", "The learned potential PET-OMat, screening and relaxations of candidate slabs, 4 runs: from 51 s (at most 96 atoms, 1 face) to 4.0 min (at most 96 atoms, 4 faces) on 16 vCPUs (AMD EPYC), summing to 9.6 min.", "r²SCAN relaxation in a fixed cell, 4 runs (spin-polarised, cell with vacuum): from 7.9 min (42 atoms, 25 k-points, 5 steps) to 40 min (63 atoms, 20 k-points, 7 steps) on 16 vCPUs (AMD EPYC), summing to 82 min.", "r²SCAN relaxation in a fixed cell, 2 runs (spin-polarised, cell with vacuum): 31 min (63 atoms, 20 k-points, 4 steps) and 2.0 h (84 atoms, 15 k-points, 7 steps) on 32 vCPUs (AMD EPYC).", "r²SCAN single point, 9 runs (spin-polarised): from 76 s (21 atoms, 704 k-points) to 7.6 min (84 atoms, 40 k-points, cell with vacuum) on 16 vCPUs (AMD EPYC), summing to 26 min.", "r²SCAN relaxation in a fixed cell, with its SCF unconverged, 2 runs (spin-polarised, cell with vacuum): 28 min (63 atoms, 20 k-points) and 46 min (84 atoms, 15 k-points) on 16 vCPUs (AMD EPYC).", "r²SCAN single point (42 atoms, 440 k-points, spin-polarised): 63 min on 16 vCPUs (AMD EPYC).", "Together these used 150 vCPU-hours.", "These runs were for 6 cuts of its faces together."]}}